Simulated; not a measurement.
{"formula": "Sr2CaInO", "space_group": "P4/mmm", "property": "relaxed structure and formation energy", "method": {"name": "r²SCAN+rVV10", "program": "dft"}, "notes": ["A learned potential took the relaxation's first steps, and DFT finished it. No distortion of lower symmetry was looked for, except any that an order of spins or orbitals brings, so the crystal may be unstable against one.", "The hull is built from a list of measured and predicted phases of these elements, in the same method. Most of those were relaxed by a learned potential and then loosely by DFT, which in a few left the potential's cell as it was.", "The states at the Fermi level are averaged over about 0.1 eV.", "Our list of phases has no other structure of this formula, so none was compared."], "values": {"formation_energy_eV_per_atom": -1.527, "energy_above_hull_meV_per_atom": 43, "cohesive_energy_eV_per_atom": 3.85, "band_gap_eV": 0.0, "states_at_fermi_level_per_eV_per_atom": 0.41, "unenhanced_sommerfeld_coefficient_mJ_per_K2_per_mol_of_atoms": 0.97, "density_g_per_cm3": 4.4, "volume_Å3_per_atom": 26.12, "magnetic_order": "none", "dimensions_of_bonding": 3, "is_polar": false, "nearest_neighbours_Å": {"Ca–O": 2.34, "Sr–O": 2.64, "Sr–In": 3.53}, "neighbours": {"Sr": "2 O at 2.64 Å (180° apart), 4 Ca at 3.53 Å and 4 In at 3.53 Å", "Ca": "2 O at 2.34 Å (180° apart), 8 Sr at 3.53 Å and 4 In at 3.74 Å", "In": "8 Sr at 3.53 Å and 4 Ca at 3.74 Å [cuboctahedron]", "O": "2 Ca at 2.34 Å (180° apart) and 4 Sr at 2.64 Å [OCa₂Sr₄ octahedron]"}, "shortest_distances_of_other_pairs_Å": {"Sr–Sr": 3.74}, "lowest_mixture_of_other_formulas": [{"formula": "CaO", "space_group": "Fm-3m", "share_of_atoms": 0.4, "formation_energy_eV_per_atom": -3.28, "structure_is_from": "the Materials Project"}, {"formula": "Sr28In11", "space_group": "Imm2", "share_of_atoms": 0.339, "formation_energy_eV_per_atom": -0.388, "structure_is_from": "the Materials Project"}, {"formula": "Sr3In2", "space_group": "C2/c", "share_of_atoms": 0.261, "formation_energy_eV_per_atom": -0.484, "structure_is_by_analogy": true}], "energy_above_that_mixture_meV_per_atom": 43}, "structure": {"cell": {"a": 5.282, "c": 4.681}, "sites": [["Sr", "2e", 0, 0.5, 0.5], ["Ca", "1a", 0, 0, 0], ["In", "1c", 0.5, 0.5, 0], ["O", "1b", 0, 0, 0.5]], "relaxed_in": "r²SCAN+rVV10", "before_relaxation": {"source": "a calculated one from the Alexandria database", "space_group": "P4/mmm", "cell": {"a": 5.349, "c": 4.726}, "sites": [["Sr", "2e", 0, 0.5, 0.5], ["Ca", "1a", 0, 0, 0], ["In", "1c", 0.5, 0.5, 0], ["O", "1b", 0, 0, 0.5]]}}, "notes_on_the_results": {"notes": ["The formation energy is relative to fcc Sr (ferromagnetic in r²SCAN+rVV10, unlike the real metal; the moments lower that metal by about 8 meV per Sr atom), fcc Ca, fcc In and O₂ molecules.", "No lower state came from starting with parallel or opposed spins."], "on_the_method": {"known_error": "On compounds with a large volume per atom in our tests, it missed measured formation enthalpies by 0.06 eV per atom and volumes by 1.7% on average. Its competing phases and elements may have used any of our builds. Put on one zero, their energies agreed within 0.13 meV per atom in nine of ten, but about one magnetic run in fifty ended in another state."}}, "run_times": {"relaxation_and_ground_state": ["The learned potential PET-MAD, first guess at the structure, which DFT may not use (5 atoms): 24 s on 4 vCPUs (Intel Xeon).", "r²SCAN+rVV10 single point, 9 runs: from 6 s (5 atoms, 250 k-points, light settings) to 18 s (10 atoms, 128 k-points, spin-polarised, light settings) on 4 vCPUs (AMD EPYC), summing to 96 s.", "r²SCAN+rVV10 single point (10 atoms, 128 k-points, spin-polarised, light settings): 7 s on 16 vCPUs (AMD EPYC).", "r²SCAN+rVV10 relaxation (5 atoms, 288 k-points, 5 steps): 14 s on 4 vCPUs (AMD EPYC).", "r²SCAN+rVV10 single point with band energies (5 atoms, 360 k-points, bands at 174 k-points): 12 s on 4 vCPUs (AMD EPYC).", "Together these used 12 vCPU-minutes."]}}